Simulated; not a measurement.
{"formula": "CaIr3Ge2", "space_group": "P6/mmm", "property": "Bader charges", "method": {"name": "r²SCAN, with Bader's analysis of the density", "program": "our DFT code", "known_error": "In our tests on over 100 crystals, our DFT code's and VASP's mean charges of an element differed by 0.01 e in the median, and by about 0.3 e at most, in perchlorates, where our DFT code's match a calculation with all the electrons."}, "notes": ["A Bader charge is not an oxidation state: in a salt it's usually smaller, and in an alloy it also counts how the atoms share the space.", "Our own script averages the atoms' charges, and gives any maximum of the density on a bond between two like atoms of a non-metal or metalloid to those atoms.", "Electrons between the atoms, as in an electride, count as an atom's unless the density has a maximum there.", "The values leave out spin–orbit coupling."], "values": {"mean_charges_e": {"Ca": 1.48, "Ir": -0.78, "Ge": 0.43}, "mean_basin_volumes_Å3": {"Ca": 13.4, "Ir": 21.1, "Ge": 13.2}}, "structure": {"cell": {"a": 5.622, "c": 3.775}, "sites": [["Ca", "1a", 0, 0, 0], ["Ir", "3g", 0.5, 0, 0.5], ["Ge", "2c", "1/3", "2/3", 0]], "relaxed_in": "r²SCAN", "starting_structure": "a calculated one from the Alexandria database"}, "ground_state": {"method": "r²SCAN", "program": "our DFT code", "energy_above_hull_meV_per_atom": 59, "magnetic_order": "none"}, "run_times": {"this_property": ["Our DFT code, r²SCAN single point with Bader charges (6 atoms, 1,053 k-points): 8 s on 4 vCPUs (AMD EPYC)."]}}